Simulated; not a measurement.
{"title": "On bare α-Al₂O₃(0001), one Al atom takes 2 OCH₃", "sort": "removal by an acid", "process": "A model of a step in thermal atomic layer etching. Materials and reagents are varied systematically, so this pair needn't be a known or workable etch.", "surface": "bare α-Al₂O₃(0001). The reacting atom is one of the top Al atoms, chosen for its low coordination. It starts with 3 O as neighbours.", "notation": "Each energy is that of its equation's right side less the left, so it's negative where energy is released. What isn't in square brackets is a gas.", "series": [{"series": "On oxides, a metal atom takes 2 OCH₃", "what_changes": "the surface", "here": "bare α-Al₂O₃(0001)"}, {"series": "On bare α-Al₂O₃(0001), one Al atom takes 2 of an anionic ligand", "what_changes": "the ligand", "here": "OCH₃"}, {"series": "On bare α-Al₂O₃(0001), one Al atom takes one OCH₃ after another", "what_changes": "their number", "here": 2}], "method": {"slab": "The slab was cut from the bulk crystal, with 4 Al–O₃–Al layers, of which the lowest is held. Its back is bare and relaxed. For this record DFT relaxed all but the 35 held atoms of the slab's 140 (Al₅₆O₈₄), in a periodic cell of 12.58 by 12.58 Å at 120° (1.37 nm²) that is 27.5 Å high.", "dft": "Plane-wave PAW DFT in our DFT code, with a cutoff of 570 eV (around which the plane waves fade out), the Γ point alone, Gaussian smearing of 0.02 eV and a dipole correction. Each gas is one molecule in a box, at the same cutoff. Structures were converged on r²SCAN+rVV10's own forces, to 0.03 eV/Å unless a doubt says otherwise, by our optimiser, in which a learned potential only chooses the next point. Each energy is then a single point with a search for lower electronic states, magnetic ones included. The values in HSE06-D3(BJ), rev-vdW-DF2, RPBE and ωB97M-V are such single points on r²SCAN+rVV10's structures, and not those methods' own minima or saddles. RPBE has no dispersion term, so can put a state that dispersion binds, as it does a large adsorbed molecule, far too high.", "search": "Each changed surface was searched with the potential PET-MAD-S 1.6, learned from r²SCAN without spin, with D3(BJ) added, in 432 to 576 relaxations from random starts, short hot dynamics, ligands placed anew, hops of anions and hops of protons. Only forms in which every ligand is whole and bonded to the reacting atom, and no other metal atom has moved by over 1.6 Å, were counted. Those counts include a deeper search, from new starts and with more moves of anions, for the surface with 1 OCH₃ on its Al atom and 1 H on its O atoms and the surface with 2 OCH₃ on its Al atom and 2 H on its O atoms. Molecules' shapes and spins were searched with the learned potential OrbMol-v2. DFT relaxed the lowest one or few of each, and its own lowest is given. A lower form may exist."}, "known_errors": ["This sort missed our check against whether acetylacetone etches oxide powders continuously, a little or not at all, which tests only an order. Over 9 cases, the energy of an atom's whole removal from one flat face in r²SCAN+rVV10 put 7 of 20 like pairs (35%) in the measured order, where the mark was 75% and chance gives 50%. So these energies alone don't tell which oxides an acid etches. No other acid was tested. Split afterwards, 4 of 6 pairs of one valence were right, but only 3 of the other 14. The likely reason is that these energies lack the entropy of the gas that is used up, and so favour a metal that takes more ligands.", "A search with twice the effort and another seed led DFT to a form of one of the changed surfaces over 0.1 eV lower in 11 of 46 repeated cases (by up to 1.33 eV). Those repeats were made without any deeper search. On halides, slabs with 1.5 to 2.1 times the atoms changed 12 cases' energies by 0.076 eV on average (2.1% of their mean size), and by at most 0.22. VASP, on the same structures and where it found the same total moments, changed 26 cases' energies by 0.035 eV on average (1.3% of their mean size), and by at most 0.18. A finer k-mesh changed 24 cases' energies by 0.007 eV on average (0.2% of their mean size), and by at most 0.08.", "With two or more ligands on the atom, one search alone can miss a far lower form. ", "Molecules and crystals passed our check of the changes between like cases, against measured or tabulated enthalpies, which include the vibrations that these energies lack. r²SCAN+rVV10's mean errors, with their shares of the enthalpies' mean size, were 0.17 eV (5%) for 19 sublimations of halides, 0.10 eV (9%) for 13 gaseous dimers and adducts, 0.31 eV (33%) for 9 gas reactions that each exchange two to four F for Cl (half of it from InF₃ alone) and 0.33 eV (35%) for 4 reactions that form gaseous acetylacetonates. In the first two groups its values mostly lie above the enthalpies. On r²SCAN+rVV10's structures the four shares were 4, 8, 50 and 52% in HSE06-D3(BJ); 11, 10, 39 and 46% in rev-vdW-DF2; 43, 42, 41 and 53% in RPBE; 4, 5, 35 and 24% in ωB97M-V.", "Energies are electronic ones, extrapolated to no smearing, with no zero-point, thermal or entropy terms and no spin–orbit coupling. They hold for this slab and coverage, and the slab's size wasn't varied for this case.", "These are differences between minima. No barrier was calculated, nor any decomposition of the ligands, and each gas is the one written molecule, though some would condense or form larger ones."], "values": [{"quantity": "energy to take up the last ligand from its acid", "definition": "[the surface with 1 OCH₃ on its Al atom and 1 H on its O atoms] + CH₃OH → [the surface with 2 OCH₃ on its Al atom and 2 H on its O atoms]", "eV": {"r²SCAN+rVV10": -2.53, "HSE06-D3(BJ)": -2.4, "rev-vdW-DF2": -2.32, "RPBE": -1.58, "ωB97M-V": -2.47}, "agreement": "The 4 methods with dispersion agree on the sign, and span 0.21 eV, or 8% of r²SCAN+rVV10's value. RPBE, without dispersion, has the same sign as r²SCAN+rVV10."}], "notes": ["With 2 OCH₃, the Al atom has moved 3.0 Å from its site."], "states": {"about": "All of these are r²SCAN+rVV10's, unless a key names another method. An atom's number is its place in the cell, and a bonded neighbour is any atom within about 1.3 times the sum of the covalent radii. A slab's gap and edges are those of the whole thin slab at its k-points, surface states and underside included, so they aren't the material's own. The dipole is the whole cell's, and is positive where its positive end is on top. Numbers differ from state to state. Positions are those of the reacting atom, its ligands and their bonded neighbours, or of the atoms around a vacancy, with the vacuum along +z.", "each": [{"state": "the starting surface", "formula": "Al₅₆O₈₄", "bonded_neighbours_Å": {"Al139": "O130 1.69, O126 1.69, O118 1.69"}, "bonds_that_tie_it_to_the_surface_Å": {"Al139": [1.69, 1.69, 1.69]}, "bader_charges_e": {"Al139": 2.55}, "gap_eV": {"r²SCAN+rVV10": 5.37, "HSE06-D3(BJ)": 6.18}, "band_edges_from_the_vacuum_eV": {"r²SCAN+rVV10": {"highest_filled": -6.65, "lowest_empty": -1.28}, "HSE06-D3(BJ)": {"highest_filled": -7.37, "lowest_empty": -1.19}}, "dipole_e_Å": 0.01, "positions_Å": "O118 10.56 3.56 12.62; O126 8.71 5.81 12.62; O130 7.69 3.08 12.62; Al139 8.98 4.15 12.76"}, {"state": "the surface with 1 OCH₃ on its Al atom and 1 H on its O atoms", "formula": "Al₅₆CH₄O₈₅", "other_starts_relaxed_by_dft_lie_higher_by_eV": [0.0, 0.01, 0.02], "bonded_neighbours_Å": {"Al139": "O141 1.71, O130 1.73, O118 1.73, O126 1.88", "H146": "O126 0.97"}, "bonds_that_tie_it_to_the_surface_Å": {"Al139": [1.73, 1.73, 1.88]}, "ligands'_bonds_to_metal_atoms_Å": ["OCH₃: O141–Al139 1.71"], "rise_from_its_starting_place_Å": 0.56, "bader_charges_e": {"Al139": 2.58, "O141": -1.42, "sum over the ligands": -0.87}, "gap_eV": {"r²SCAN+rVV10": 4.49, "HSE06-D3(BJ)": 5.41}, "dipole_e_Å": -0.26}, {"state": "the surface with 2 OCH₃ on its Al atom and 2 H on its O atoms", "formula": "Al₅₆C₂H₈O₈₆", "other_starts_relaxed_by_dft_lie_higher_by_eV": [0.07, 0.07], "bonded_neighbours_Å": {"Al139": "O130 1.77, O123 1.80, O141 1.87, O116 1.88, O147 1.89", "H146": "O126 0.97", "H152": "O118 0.96"}, "bonds_that_tie_it_to_the_surface_Å": {"Al139": [1.77, 1.8, 1.88]}, "ligands'_bonds_to_metal_atoms_Å": ["OCH₃: O141–Al137 1.90, O141–Al139 1.87", "OCH₃: O147–Al136 1.89, O147–Al139 1.89"], "rise_from_its_starting_place_Å": 0.95, "bader_charges_e": {"Al139": 2.58, "O141": -1.44, "O147": -1.44, "sum over the ligands": -1.73}, "gap_eV": {"r²SCAN+rVV10": 5.15, "HSE06-D3(BJ)": 5.98}, "band_edges_from_the_vacuum_eV": {"r²SCAN+rVV10": {"highest_filled": -6.04, "lowest_empty": -0.9}, "HSE06-D3(BJ)": {"highest_filled": -6.79, "lowest_empty": -0.81}}, "dipole_e_Å": 0.42, "positions_Å": "O116 6.02 5.05 12.55; O118 10.49 3.58 12.58; O123 5.08 2.70 12.55; O126 8.70 5.78 12.59; O130 7.52 3.15 12.68; Al136 5.43 1.05 13.14; Al137 4.47 5.67 13.14; Al139 6.15 3.58 13.71; O141 5.05 4.74 14.69; C142 4.14 4.31 15.72; H143 3.77 5.19 16.25; H144 3.30 3.78 15.27; H145 4.65 3.66 16.41; H146 8.92 4.84 12.68; O147 5.94 1.98 14.70; C148 6.94 1.45 15.57; H149 6.67 0.44 15.88; H150 7.91 1.41 15.06; H151 7.01 2.07 16.47; H152 10.60 3.31 13.49"}, {"state": "CH₃OH", "formula": "CH₄O", "bonded_neighbours_Å": {"H1": "O2 0.96"}, "bader_charges_e": {"H1": 0.56, "O2": -1.11}}]}, "run_times": ["r²SCAN+rVV10 relaxation in our DFT code, with the learned potential PET-MAD choosing the steps, 8 runs (140 to 152 atoms): 36 to 185 s each on 16 vCPUs (AMD EPYC, Intel Xeon).", "r²SCAN+rVV10 single point in our DFT code, with a search for lower electronic states, 8 runs (140 to 152 atoms): 47 to 141 s each on 16 vCPUs (AMD EPYC, Intel Xeon).", "search for low forms with the learned potential PET-MAD and D3(BJ), 6 runs (142 to 152 atoms): 1,704 to 5,005 s each on 16 vCPUs (AMD EPYC, Intel Xeon).", "search for low forms with the learned potential PET-MAD and D3(BJ) (140 atoms): 2,277 s on 32 vCPUs (Intel Xeon).", "rev-vdW-DF2 single point in our DFT code, with a search for lower electronic states, 3 runs (140 to 152 atoms): 32 to 61 s each on 16 vCPUs (AMD EPYC, Intel Xeon).", "RPBE single point in our DFT code, with a search for lower electronic states, 3 runs (140 to 152 atoms): 20 to 26 s each on 16 vCPUs (AMD EPYC).", "HSE06-D3(BJ) single point in our DFT code, with a search for lower electronic states, 3 runs (140 to 152 atoms): 13 to 16 s each on one H200.", "ωB97M-V single point in our DFT code, with a search for lower electronic states, 3 runs (140 to 152 atoms): 20 to 25 s each on one H200.", "search for a molecule's low forms with the learned potential OrbMol-v2 (6 atoms): 9 s on 8 vCPUs (Intel Xeon).", "r²SCAN+rVV10 relaxation of a molecule in our DFT code, with the learned potential OrbMol-v2 choosing the steps (6 atoms): 14 s on 16 vCPUs (AMD EPYC).", "r²SCAN+rVV10 single point of a molecule in our DFT code, with a search for lower electronic states (6 atoms): 38 s on 8 vCPUs (AMD EPYC).", "rev-vdW-DF2 single point of a molecule in our DFT code, with a search for lower electronic states (6 atoms): 20 s on 8 vCPUs (AMD EPYC).", "RPBE single point of a molecule in our DFT code, with a search for lower electronic states (6 atoms): 15 s on 8 vCPUs (AMD EPYC).", "HSE06-D3(BJ) single point of a molecule in our DFT code, with a search for lower electronic states (6 atoms): 24 s on 8 vCPUs (AMD EPYC).", "ωB97M-V single point of a molecule in our DFT code, with a search for lower electronic states (6 atoms): 80 s on 8 vCPUs (AMD EPYC)."]}